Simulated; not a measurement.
{"formula": "Sc2Au6Zn", "space_group": "P4_2/mnm", "property": "Bader charges", "method": {"name": "r²SCAN, with Bader's analysis of the density", "program": "our DFT code", "known_error": "In our tests on over 100 crystals, our DFT code's and VASP's mean charges of an element differed by 0.01 e in the median, and by about 0.3 e at most, in perchlorates, where our DFT code's match a calculation with all the electrons."}, "notes": ["Sites are numbered by element in the order of the structure's list, and are given only where an element's atoms differ by 0.05 e or more.", "A Bader charge is not an oxidation state: in a salt it's usually smaller, and in an alloy it also counts how the atoms share the space.", "Our own script averages the atoms' charges, and gives any maximum of the density on a bond between two like atoms of a non-metal or metalloid to those atoms.", "Electrons between the atoms, as in an electride, count as an atom's unless the density has a maximum there.", "The values leave out spin–orbit coupling."], "structure": {"cell": {"a": 8.648, "c": 4.24}, "sites": [["Sc", "4f", 0.3083, 0.3083, 0], ["Au", "4g", 0.3628, 0.6372, 0], ["Au", "8i", 0.0222, 0.6723, 0], ["Zn", "2a", 0, 0, 0]], "relaxed_in": "r²SCAN", "starting_structure": "a calculated one from the Alexandria database"}, "values": {"mean_charges_e": {"Sc": 1.7, "Au": -0.65, "Zn": 0.51}, "charges_of_unlike_sites_e": {"Au1": -0.75, "Au2": -0.6}, "mean_basin_volumes_Å3": {"Sc": 10.2, "Au": 21.0, "Zn": 12.2}}, "ground_state": {"method": "r²SCAN", "program": "our DFT code", "energy_above_hull_meV_per_atom": 43, "magnetic_order": "none"}, "run_times": {"this_property": ["Our DFT code, r²SCAN single point with Bader charges (18 atoms, 256 k-points): 83 s on 4 vCPUs (Intel Xeon)."]}}